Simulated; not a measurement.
{"formula": "Sr6Al2Bi", "space_group": "Immm", "property": "magnetic ground state among collinear orders", "method": {"name": "r²SCAN", "program": "dft", "known_error": "On metals with no moment on V to Ni or in an f shell in our tests, it told rightly whether a magnet has a net moment or is an antiferromagnet in 4 of 7, gave moments to 7 of 18 that have no magnetic order, and made weak magnets' moments several times too large. Its competing phases and elements may have used any of our builds. Put on one zero, their energies agreed within 0.13 meV per atom in nine of ten, but about one magnetic run in fifty ended in another state."}, "notes": ["The moments are spins alone, and a site's is that within a sphere whose radius is about 0.4 of its atom's shortest bond.", "A label such as Sr1 counts that element's sites, in the structure's order.", "The values with spin–orbit coupling rest on a further run, with no atom moved and the spins started along c. All the others leave it out.", "The polarisation is averaged over about 0.1 eV."], "caution": "Some of these results are doubtful; see the notes after them.", "structure": {"cell": {"a": 10.646, "b": 11.233, "c": 11.963}, "sites": [["Sr", "8l", 0, 0.2929, 0.2339], ["Sr", "8m", 0.2006, 0, 0.1694], ["Sr", "8n", 0.2705, 0.3184, 0], ["Al", "4g", 0, 0.1296, 0], ["Al", "4i", 0, 0, 0.3911], ["Bi", "2b", 0, 0.5, 0.5], ["Bi", "2d", 0.5, 0, 0.5]], "relaxed_in": "r²SCAN", "starting_structure": "a calculated one from the Alexandria database"}, "values": {"magnetic_order": "ferromagnetic", "kind_of_order_is_decided_in_this_method": true, "net_moment_μB_per_formula_unit": 1.04, "magnetisation_T": 0.034, "site_moments_μB": {"Sr1": 0.04, "Sr2": 0.05, "Al1": 0.05}, "spin_polarisation_at_fermi_level_percent": 31, "with_spin_orbit": {"net_spin_moment_μB_per_formula_unit": 1.1}, "without_it_on_the_same_k_points": {"net_spin_moment_μB_per_formula_unit": 1.1}, "list_of_orders": [{"order": "parallel spins", "energy_meV_per_magnetic_atom": 0}, {"order": "no moments", "energy_meV_per_magnetic_atom": 8.9}]}, "ground_state": {"method": "r²SCAN", "program": "dft", "energy_above_hull_meV_per_atom": 90}, "notes_on_the_results": {"notes": ["By their coarse meshes of k-points, the list's energies can be several meV off.", "DFT often gives a metal weak moments that the real one lacks, so this one's may not be real.", "This is the lowest state found from six collinear starts. The list's distances and energies, per magnetic atom, are from rougher runs with fewer k-points, on the structure relaxed from parallel spins. With the two compared states relaxed and with the full k-points, the best other state lies 4.2 meV per magnetic atom higher. Most of the moment lies outside the spheres of the atoms that count as magnetic, so these energies aren't couplings between those atoms' spins. The atoms that count as magnetic here are all of the Sr and half of the Al."]}}